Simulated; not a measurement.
{"formula": "LaIrSi3", "space_group": "I4mm", "property": "orbital make-up of the electronic states", "method": {"name": "r²SCAN, with Löwdin's projections of the states", "program": "our DFT code", "known_error": "In our tests on 61 crystals, our DFT code and VASP agreed within 0.05 eV on a centre and 1 point on a share nine times in ten, but another choice of orbitals often changes a share by 10 to 60% of itself, and typically moves a centre by 0.1 eV, or by 0.3 for an early metal's d and 0.7 for a metal's p."}, "notes": ["Our DFT code projects the states on free atoms' orbitals, made orthogonal by Löwdin's method, and our own script averages over energy, so counts and shares are approximate.", "A shell's centre is the mean energy of the middle 80% of its filled states, over all its element's atoms, and its marks are the means around their 10% and 90% points. Its count includes its share of the bonds, so a formally empty shell has one too.", "Energies are from the Fermi level, and states are counted down to −12 eV, or −17 for La 5d and Si 3p. A shell may have gaps between its marks, so its centre is a mean and needn't be a level. Weight in a distant band can pull a mark far out, and the centre too.", "Densities of states are of both spins, and are converged to about 5%, except beside narrow peaks and in dips. Those at the Fermi level are averaged over about 0.1 eV, so beside a steep edge they take in its tail.", "The rest of the states lies in shells that aren't named, such as most elements' outer s, or in no orbital, as between the atoms. Most metals' empty p shells aren't projected on, so their neighbours' counts and shares take in part of that weight.", "The d shell of La is wide enough to take in part of the neighbours' states, so its weight in the filled states and at the Fermi level can be too high.", "The f shell of La is empty in the free atom, so its count is mixed in from other states, and its weight in the filled states and at the Fermi level depends much on the projection.", "These states are calculated without spin–orbit coupling, which would split Ir 5d."], "structure": {"cell": {"a": 4.288, "c": 9.866}, "sites": [["La", "2a", 0, 0, 0], ["Ir", "2a", 0, 0, 0.3443], ["Si", "2a", 0, 0, 0.586], ["Si", "4b", 0, 0.5, 0.2367]], "relaxed_in": "r²SCAN", "starting_structure": "a measured one from the Crystallography Open Database"}, "values": {"filled_shells": {"La 5d": {"electrons_per_atom": 2.3, "centre_eV": -3.45, "lower_mark_eV": -8.8, "upper_mark_eV": -0.9}, "La 4f": {"electrons_per_atom": 0.2, "centre_eV": -2.02, "lower_mark_eV": -6.0, "upper_mark_eV": -0.3}, "Ir 5d": {"electrons_per_atom": 8.1, "centre_eV": -3.73, "lower_mark_eV": -6.0, "upper_mark_eV": -1.7}, "Si 3p": {"electrons_per_atom": 2.6, "centre_eV": -3.98, "lower_mark_eV": -8.4, "upper_mark_eV": -1.1}}, "states_at_the_fermi_level_per_eV_per_atom": 0.31, "mean_states_per_eV_per_atom_in_ranges_from_the_fermi_level": {"−1.5 to 0 eV": 0.37, "−0.3 to 0 eV": 0.29, "0 to 0.3 eV": 0.3, "0 to 1.5 eV": 0.32}, "shares_at_the_fermi_level_percent": {"Si 3p": 44, "Ir 5d": 18, "La 5d": 15, "La 4f": 7, "the rest": 16}, "states_at_the_fermi_level_per_eV_per_atom_of_its_element": {"La 5d": 0.23, "La 4f": 0.11, "Ir 5d": 0.27, "Si 3p": 0.22}}, "ground_state": {"method": "r²SCAN", "program": "our DFT code", "energy_above_hull_meV_per_atom": 0, "magnetic_order": "none"}, "notes_on_the_results": {"notes": ["Within 1.5 eV of the Fermi level the density of states, per eV and atom and averaged over about 0.1 eV, is highest (0.77) at the lower end of that range. Within 1.5 eV of the Fermi level it is lowest (0.27) at −0.40 eV."]}, "run_times": {"this_property": ["Our DFT code, r²SCAN single point with density of states (5 atoms, 9×9×9 k-mesh, 17×17×17 k-mesh for the density of states): 45 s on 4 vCPUs (Intel Xeon)."]}}